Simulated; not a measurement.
{"formula": "PdPt7", "space_group": "Fm-3m", "property": "band gap", "method": {"name": "HSE06, without phonons or spin–orbit coupling", "program": "dft", "known_error": "In our tests HSE06 closed several narrow gaps, of up to 0.3 eV, and an optical one of 0.75 eV. A zero can also be false where the real crystal has a lower symmetry."}, "caution": "The crystal's structure or ground state is in some doubt; see the notes after the results.", "values": {"band_gap_eV": 0.0}, "structure": {"cell": {"a": 7.867}, "sites": [["Pd", "4a", 0, 0, 0], ["Pt", "4b", 0.5, 0.5, 0.5], ["Pt", "24d", 0, 0.25, 0.25]], "relaxed_in": "r²SCAN", "starting_structure": "a calculated one from the Open Quantum Materials Database"}, "ground_state": {"method": "r²SCAN", "program": "dft", "energy_above_hull_meV_per_atom": 0, "band_gap_eV": 0.0, "band_gap_with_spin_orbit_eV": 0.0, "magnetic_order": "ferromagnetic", "kind_of_order_is_decided_in_this_method": false}, "notes_on_the_results": {"notes": ["The remaining notes are on the crystal's structure and ground state.", "The magnetic order is undecided, since the lowest states are too close to rank with confidence. DFT often gives a metal weak moments that the real one lacks, so this one's may not be real."]}, "run_times": {"this_property": ["HSE06 single point with band energies (8 atoms, 5×5×5 k-mesh, bands at 6 k-points): 57 s on 16 vCPUs (AMD EPYC)."]}}